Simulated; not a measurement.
{"formula": "CaPt4Bi12", "space_group": "Im-3", "property": "plasma frequency and Fermi velocity", "method": {"name": "r²SCAN+rVV10", "program": "The DFT code and BoltzTraP2 26.3.1", "known_error": "In our tests on 28 metals, its plasma frequencies missed the measured ones by 13% in the median and were mostly too high, most of all in the magnets Fe and FeSn, at 1.7 and 2.6 times the measured."}, "notes": ["BoltzTraP2 interpolated the bands from 1269 irreducible k-points. The sums over the Fermi surface are at 300 K, without spin–orbit coupling. The plasma frequency is Drude's, unscreened. All electrons are taken to have one mean free path λ, which isn't calculated. Correlations that make electrons heavier are left out."], "values": {"plasma_frequency_eV": 3.52, "rms_fermi_velocity_1e5_m_per_s": 5.38, "resistivity_times_mean_free_path_1e-16_ohm_m2": 23.6}, "structure": {"cell": {"a": 9.913}, "sites": [["Ca", "2a", 0, 0, 0], ["Pt", "8c", 0.25, 0.25, 0.25], ["Bi", "24g", 0, 0.1576, 0.3361]], "relaxed_in": "r²SCAN+rVV10", "starting_structure": "a calculated one from the Alexandria database"}, "ground_state": {"method": "r²SCAN+rVV10", "program": "dft", "energy_above_hull_meV_per_atom": 61, "magnetic_order": "none"}, "notes_on_the_results": {"notes": ["On their own k-mesh, these sums have 0.47 states per eV and atom at the Fermi level."]}, "run_times": {"this_property": ["r²SCAN+rVV10 single point with band energies, 12 runs (17 atoms, 5×5×5 k-mesh): from 8 s (bands at 35 k-points) to 1.8 min (bands at 634 k-points) on 16 vCPUs, summing to 10 min.", "BoltzTraP2, band interpolation and Boltzmann transport, 6 runs (17 atoms, 6 bands): from 4 s (18 irreducible k-points) to 19 s (1,269 irreducible k-points) on 4 vCPUs (AMD EPYC), summing to 47 s.", "Together these used 2.8 vCPU-hours."]}}